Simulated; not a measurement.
{"formula": "Ca2TaVO6", "space_group": "P-1", "property": "infrared spectrum", "method": {"name": "r²SCAN+U (U = 1 eV on V), from the harmonic vibrations at Γ and the Born charges, with those charges from Berry phases, and with the electronic permittivity in HSE06", "program": "dft", "known_error": "In our tests of r²SCAN on 200 measured infrared and Raman lines of 41 crystals, half of the frequencies were within 1.6% and nine in ten within 7%, soft ones worst, but no intensity was compared with a measurement; none of those tests was on a magnet."}, "notes": ["In our tests HSE06's electronic permittivity was 5% below the measured one in MnO, and 7 to 25% below PBEsol+U's in four oxides.", "By symmetry, the optical modes are 24Ag, seen in Raman spectra alone; and 33Au, seen in infrared spectra alone.", "Only a few kinds of bond are examined in naming a mode's motion, so it may also stretch others.", "The lines are at their harmonic, transverse frequencies. Stability away from Γ wasn't calculated. Intensities are areas, averaged over directions and for a mole of the formula as it's written. A relative one has the largest as 100, and is null where symmetry forbids the line. Only the main shares of the kinetic energy are given.", "The values leave out spin–orbit coupling.", "The remaining notes are on the crystal's structure and ground state.", "In our tests on oxides, the gap in r²SCAN with a U missed measured ones by 0.5 eV on average, and was about as often too wide as too narrow.", "r²SCAN+U can choose the wrong magnetic order, or give one to a crystal that really has none.", "With a U, an order of the d orbitals can distort a crystal far more than it really does."], "caution": "Some of these results are doubtful; see the notes after them.", "structure": {"cell": {"a": 5.434, "b": 5.595, "c": 7.693, "alpha": 90.08, "beta": 90.12, "gamma": 90.15}, "sites": [["Ca", "2i", 0.0089, 0.5409, 0.2499], ["Ca", "2i", 0.4867, 0.0611, 0.2505], ["Ta", "1a", 0, 0, 0], ["Ta", "1b", 0, 0, 0.5], ["V", "1e", 0.5, 0.5, 0], ["V", "1h", 0.5, 0.5, 0.5], ["O", "2i", 0.0928, 0.0279, 0.7502], ["O", "2i", 0.1965, 0.2865, 0.0489], ["O", "2i", 0.1995, 0.2899, 0.4537], ["O", "2i", 0.289, 0.802, 0.4545], ["O", "2i", 0.2917, 0.7982, 0.0446], ["O", "2i", 0.4172, 0.5239, 0.75]], "relaxed_in": "r²SCAN+U (U = 1 eV on V)", "starting_structure": "a calculated one from the Materials Project"}, "values": {"infrared_active_lines": 33, "strongest_line_cm-1": 589, "its_intensity_km_per_mol": 980, "total_intensity_km_per_mol": 12049, "highest_polar_longitudinal_frequency_cm-1": 779, "lines": [{"frequency_cm-1": 108, "symmetry": "Au", "relative_intensity": 2, "raman_active": false, "kinetic_energy": "Ta 57%, O 19%"}, {"frequency_cm-1": 122, "symmetry": "Au", "relative_intensity": 10, "raman_active": false, "kinetic_energy": "Ta 67%, O 19%"}, {"frequency_cm-1": 135, "symmetry": "Au", "relative_intensity": 3, "raman_active": false, "kinetic_energy": "Ca 65%, Ta 21%"}, {"frequency_cm-1": 143, "symmetry": "Au", "relative_intensity": 14, "raman_active": false, "kinetic_energy": "Ta 44%, V 26%, Ca 15%"}, {"frequency_cm-1": 147, "symmetry": "Au", "relative_intensity": 2, "raman_active": false, "kinetic_energy": "Ca 59%, Ta 24%"}, {"frequency_cm-1": 153, "symmetry": "Ag", "relative_intensity": null, "raman_active": true, "kinetic_energy": "O 52%, Ca 48%"}, {"frequency_cm-1": 162, "symmetry": "Au", "relative_intensity": 18, "raman_active": false, "kinetic_energy": "Ca 65%"}, {"frequency_cm-1": 172, "symmetry": "Ag", "relative_intensity": null, "raman_active": true, "kinetic_energy": "Ca 80%, O 20%"}, {"frequency_cm-1": 183, "symmetry": "Au", "relative_intensity": 47, "raman_active": false, "kinetic_energy": "Ca 68%, O 16%"}, {"frequency_cm-1": 186, "symmetry": "Ag", "relative_intensity": null, "raman_active": true, "kinetic_energy": "Ca 81%, O 19%"}, {"frequency_cm-1": 190, "symmetry": "Ag", "relative_intensity": null, "raman_active": true, "kinetic_energy": "Ca 79%, O 21%"}, {"frequency_cm-1": 202, "symmetry": "Ag", "relative_intensity": null, "raman_active": true, "kinetic_energy": "O 87%"}, {"frequency_cm-1": 203, "symmetry": "Au", "relative_intensity": 26, "raman_active": false, "kinetic_energy": "Ta 57%, O 28%"}, {"frequency_cm-1": 208, "symmetry": "Ag", "relative_intensity": null, "raman_active": true, "kinetic_energy": "O 87%"}, {"frequency_cm-1": 213, "symmetry": "Au", "relative_intensity": 35, "raman_active": false, "kinetic_energy": "Ca 54%, O 28%"}, {"frequency_cm-1": 226, "symmetry": "Au", "relative_intensity": 14, "raman_active": false, "kinetic_energy": "Ca 65%"}, {"frequency_cm-1": 231, "symmetry": "Ag", "relative_intensity": null, "raman_active": true, "kinetic_energy": "Ca 83%, O 17%"}, {"frequency_cm-1": 233, "symmetry": "Ag", "relative_intensity": null, "raman_active": true, "kinetic_energy": "Ca 81%, O 19%"}, {"frequency_cm-1": 250, "symmetry": "Au", "relative_intensity": 21, "raman_active": false, "kinetic_energy": "O 72%, Ta 17%"}, {"frequency_cm-1": 259, "symmetry": "Ag", "relative_intensity": null, "raman_active": true, "kinetic_energy": "Ca 78%, O 22%"}, {"frequency_cm-1": 271, "symmetry": "Au", "relative_intensity": 59, "raman_active": false, "kinetic_energy": "O 58%, V 26%"}, {"frequency_cm-1": 273, "symmetry": "Au", "relative_intensity": 30, "raman_active": false, "kinetic_energy": "O 58%, V 23%"}, {"frequency_cm-1": 279, "symmetry": "Au", "relative_intensity": 91, "raman_active": false, "kinetic_energy": "O 55%, V 34%"}, {"frequency_cm-1": 287, "symmetry": "Au", "relative_intensity": 61, "raman_active": false, "kinetic_energy": "O 53%, V 29%"}, {"frequency_cm-1": 292, "symmetry": "Au", "relative_intensity": 22, "raman_active": false, "kinetic_energy": "O 51%, V 26%"}, {"frequency_cm-1": 295, "symmetry": "Ag", "relative_intensity": null, "raman_active": true, "kinetic_energy": "O 93%"}, {"frequency_cm-1": 315, "symmetry": "Au", "relative_intensity": 19, "raman_active": false, "kinetic_energy": "O 55%, V 23%"}, {"frequency_cm-1": 321, "symmetry": "Au", "relative_intensity": 23, "raman_active": false, "kinetic_energy": "O 45%, V 28%, Ca 15%"}, {"frequency_cm-1": 323, "symmetry": "Ag", "relative_intensity": null, "raman_active": true, "kinetic_energy": "O 92%"}, {"frequency_cm-1": 327, "symmetry": "Au", "relative_intensity": 50, "raman_active": false, "kinetic_energy": "O 65%, V 23%"}, {"frequency_cm-1": 329, "symmetry": "Au", "relative_intensity": 83, "raman_active": false, "kinetic_energy": "O 50%, V 22%, Ca 16%"}, {"frequency_cm-1": 345, "symmetry": "Au", "relative_intensity": 12, "raman_active": false, "kinetic_energy": "V 46%, O 40%"}, {"frequency_cm-1": 346, "symmetry": "Ag", "relative_intensity": null, "raman_active": true, "kinetic_energy": "O 93%"}, {"frequency_cm-1": 356, "symmetry": "Ag", "relative_intensity": null, "raman_active": true, "kinetic_energy": "O 88%"}, {"frequency_cm-1": 357, "symmetry": "Au", "relative_intensity": 50, "raman_active": false, "kinetic_energy": "O 55%, V 32%"}, {"frequency_cm-1": 361, "symmetry": "Ag", "relative_intensity": null, "raman_active": true, "kinetic_energy": "O 94%"}, {"frequency_cm-1": 365, "symmetry": "Au", "relative_intensity": 19, "raman_active": false, "kinetic_energy": "O 57%, V 30%"}, {"frequency_cm-1": 371, "symmetry": "Au", "relative_intensity": 94, "raman_active": false, "kinetic_energy": "O 64%, V 28%"}, {"frequency_cm-1": 429, "symmetry": "Au", "relative_intensity": 4, "raman_active": false, "kinetic_energy": "O 72%, V 15%"}, {"frequency_cm-1": 434, "symmetry": "Au", "relative_intensity": 17, "raman_active": false, "kinetic_energy": "O 68%, V 20%"}, {"frequency_cm-1": 447, "symmetry": "Ag", "relative_intensity": null, "raman_active": true, "kinetic_energy": "O 100%"}, {"frequency_cm-1": 448, "symmetry": "Ag", "relative_intensity": null, "raman_active": true, "kinetic_energy": "O 100%"}, {"frequency_cm-1": 464, "symmetry": "Ag", "relative_intensity": null, "raman_active": true, "kinetic_energy": "O 100%"}, {"frequency_cm-1": 468, "symmetry": "Au", "relative_intensity": 48, "raman_active": false, "kinetic_energy": "O 95%", "motion": "stretches V–O"}, {"frequency_cm-1": 481, "symmetry": "Ag", "relative_intensity": null, "raman_active": true, "kinetic_energy": "O 100%"}, {"frequency_cm-1": 489, "symmetry": "Au", "relative_intensity": 8, "raman_active": false, "kinetic_energy": "O 69%, V 23%"}, {"frequency_cm-1": 539, "symmetry": "Au", "relative_intensity": 5, "raman_active": false, "kinetic_energy": "O 97%", "motion": "stretches Ta–O and V–O"}, {"frequency_cm-1": 545, "symmetry": "Au", "relative_intensity": 47, "raman_active": false, "kinetic_energy": "O 97%", "motion": "stretches Ta–O and V–O"}, {"frequency_cm-1": 551, "symmetry": "Ag", "relative_intensity": null, "raman_active": true, "kinetic_energy": "O 99%", "motion": "stretches V–O"}, {"frequency_cm-1": 577, "symmetry": "Au", "relative_intensity": 98, "raman_active": false, "kinetic_energy": "O 96%", "motion": "stretches Ta–O and V–O"}, {"frequency_cm-1": 589, "symmetry": "Au", "relative_intensity": 100, "raman_active": false, "kinetic_energy": "O 95%", "motion": "stretches Ta–O"}, {"frequency_cm-1": 603, "symmetry": "Au", "relative_intensity": 98, "raman_active": false, "kinetic_energy": "O 99%", "motion": "stretches Ta–O"}, {"frequency_cm-1": 619, "symmetry": "Ag", "relative_intensity": null, "raman_active": true, "kinetic_energy": "O 100%", "motion": "stretches Ta–O and V–O"}, {"frequency_cm-1": 629, "symmetry": "Ag", "relative_intensity": null, "raman_active": true, "kinetic_energy": "O 100%", "motion": "stretches Ta–O and V–O"}, {"frequency_cm-1": 692, "symmetry": "Ag", "relative_intensity": null, "raman_active": true, "kinetic_energy": "O 99%", "motion": "stretches Ta–O"}, {"frequency_cm-1": 786, "symmetry": "Ag", "relative_intensity": null, "raman_active": true, "kinetic_energy": "O 100%", "motion": "stretches Ta–O and V–O"}, {"frequency_cm-1": 864, "symmetry": "Ag", "relative_intensity": null, "raman_active": true, "kinetic_energy": "O 100%", "motion": "stretches Ta–O"}]}, "ground_state": {"method": "r²SCAN+U", "program": "dft", "energy_above_hull_meV_per_atom": 14, "magnetic_order": "antiferromagnetic"}, "notes_on_the_results": {"notes": ["The second strongest line, at 603 cm⁻¹, is 98% as strong as the strongest, so a small error could make them change places.", "The Born charges, as means over directions and each element's atoms, are 2.46 for Ca, 6.93 for Ta, 3.97 for V and −2.64 for O. A line's dipole needn't follow from the mean Born charges, since their principal values run from 2.95 to 4.86 for V and from −5.10 to −1.58 for O.", "The remaining notes are on the crystal's structure and ground state.", "The crystal's structure is within 0.1 Å of space group P2_1/m.", "The crystal's relaxation began in space group P2_1/m with 20 atoms in the primitive cell, and didn't keep that symmetry.", "The crystal lies 14 meV per atom above another structure of this formula, one from Alexandria in space group P2_1/c."]}, "run_times": {"this_property": ["r²SCAN+U finite-difference Γ-point phonons with their ground state (40 atoms, 48 k-points, spin-polarised): 3.4 h on 16 vCPUs (Intel Xeon).", "r²SCAN+U single point with Berry-phase polarisation, 61 runs (40 atoms, 140 k-points, spin-polarised): 2.7 to 11 min each on 16 vCPUs, summing to 6.5 h.", "HSE06 single point (40 atoms, 16 k-points, spin-polarised): 66 min on 16 vCPUs (Intel Xeon).", "HSE06 DFPT permittivity and Born charges with their ground state (40 atoms, 16 k-points, further k-points of its own for the field's response, spin-polarised): 48 min on 32 vCPUs (Intel Xeon).", "Together these used 200 vCPU-hours."]}}